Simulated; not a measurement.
{"formula": "WMoTeSe3", "space_group": "P3m1", "property": "band gap", "method": {"name": "HSE06, without phonons or spin–orbit coupling, but for the values that name the coupling", "program": "dft"}, "notes": ["The change that spin–orbit coupling makes to the gap is from HSE06 made self-consistent with it."], "structure": {"cell": {"a": 3.356, "c": 26.832}, "sites": [["W", "1a", 0, 0, 0], ["W", "1b", "1/3", "2/3", 0.2432], ["Mo", "1a", 0, 0, 0.4859], ["Mo", "1b", "1/3", "2/3", 0.7425], ["Te", "1a", 0, 0, 0.6729], ["Te", "1a", 0, 0, 0.8121], ["Se", "1a", 0, 0, 0.1819], ["Se", "1a", 0, 0, 0.3045], ["Se", "1b", "1/3", "2/3", 0.0613], ["Se", "1b", "1/3", "2/3", 0.4248], ["Se", "1b", "1/3", "2/3", 0.5471], ["Se", "1b", "1/3", "2/3", 0.9386]], "relaxed_in": "r²SCAN+rVV10", "starting_structure": "a calculated one from the Alexandria database"}, "values": {"band_gap_eV": 0.89, "gap_type": "indirect", "valence_top_at": "M", "conduction_bottom_at": "K", "least_direct_gap_eV": 1.05, "least_direct_gap_at": "K", "band_gap_with_spin_orbit_eV": 0.86, "gap_type_with_spin_orbit": "direct, or nearly so", "least_direct_gap_with_spin_orbit_eV": 0.86}, "ground_state": {"method": "r²SCAN+rVV10", "program": "dft", "energy_above_hull_meV_per_atom": 26, "band_gap_eV": 0.64, "band_gap_with_spin_orbit_eV": 0.62, "magnetic_order": "none"}, "notes_on_the_results": {"on_the_method": {"known_error": "In our tests on 27 semiconductors to which it gave under 1 eV, HSE06 missed the measured gap by 0.2 eV on average."}}, "run_times": {"this_property": ["HSE06 single point with band energies, 2 runs (12 atoms): 33 s (25 k-points, bands at 2 k-points) and 78 s (64 k-points, bands at 5 k-points) on 16 vCPUs (AMD EPYC).", "HSE06 single point (12 atoms, 64 k-points): 63 s on 16 vCPUs (AMD EPYC).", "HSE06+SOC single point with band energies (12 atoms, 25 k-points, bands at 2 k-points): 2.8 min on 32 vCPUs (AMD EPYC).", "Together these used 2.3 vCPU-hours."]}}